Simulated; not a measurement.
{"formula": "Li4ZnSe3", "space_group": "Cc", "property": "electric field gradients and quadrupole couplings", "method": {"name": "r²SCAN", "program": "dft", "known_error": "In our tests on 74 crystals, 83 quadrupole couplings of various elements lay typically 10% from the measured ones, and within 25% four times in five, though small ones can be far off."}, "notes": ["The gradients are for atoms at rest. Vzz is the tensor's principal value of largest size. A coupling is the size of eQVzz/h, for the isotope's tabulated quadrupole moment Q (Stone, IAEA, INDC(NDS)-0833, 2021). A site's number counts its element's sites in the structure's order.", "The remaining notes are on the crystal's structure and ground state.", "The gap in r²SCAN is typically 20 to 30% too narrow, by our tests."], "caution": "Some of these results are doubtful; see the notes after them.", "structure": {"cell": {"a": 13.261, "b": 6.011, "c": 8.387, "beta": 108.17}, "sites": [["Li", "4a", 0, 0.2528, 0], ["Li", "4a", 0.0007, 0.2495, 0.5409], ["Li", "4a", 0.1584, 0.2339, 0.3506], ["Li", "4a", 0.3159, 0.2488, 0.1604], ["Zn", "4a", 0.3166, 0.235, 0.7188], ["Se", "4a", -0.0181, 0.5298, 0.7612], ["Se", "4a", 0.1618, 0.0111, 0.6053], ["Se", "4a", 0.3317, 0.4825, 0.4328]], "relaxed_in": "r²SCAN", "starting_structure": "a guess, made by putting other elements into a known structure and scaling its cell"}, "values": {"sites": {"Li1": {"Vzz_1e21_V_per_m2": -0.042, "asymmetry": 0.82, "isotope": "7Li", "quadrupole_coupling_size_MHz": 0.04, "highest_NQR_line_MHz": 0.022}, "Li2": {"Vzz_1e21_V_per_m2": -0.062, "asymmetry": 0.76, "isotope": "7Li", "quadrupole_coupling_size_MHz": 0.06, "highest_NQR_line_MHz": 0.033}, "Li3": {"Vzz_1e21_V_per_m2": 0.041, "asymmetry": 0.25, "isotope": "7Li", "quadrupole_coupling_size_MHz": 0.04, "highest_NQR_line_MHz": 0.02}, "Li4": {"Vzz_1e21_V_per_m2": 0.067, "asymmetry": 0.49, "isotope": "7Li", "quadrupole_coupling_size_MHz": 0.065, "highest_NQR_line_MHz": 0.034}, "Zn": {"Vzz_1e21_V_per_m2": 9.19, "asymmetry": 0.18, "Vzz_axis": "at 80° to its shortest bond (to Se)", "isotope": "67Zn", "quadrupole_coupling_size_MHz": 27.1, "highest_NQR_line_MHz": 8.08}, "Se1": {"Vzz_1e21_V_per_m2": 11.5, "asymmetry": 0.09}, "Se2": {"Vzz_1e21_V_per_m2": 17.2, "asymmetry": 0.52}, "Se3": {"Vzz_1e21_V_per_m2": 17.9, "asymmetry": 0.37}}}, "ground_state": {"method": "r²SCAN", "program": "dft", "energy_above_hull_meV_per_atom": 56, "magnetic_order": "none"}, "notes_on_the_results": {"notes": ["Where the asymmetry is near 1, Vzz's sign and axis say little.", "The remaining notes are on the crystal's structure and ground state.", "The crystal's relaxation moved far from the starting structure."]}, "run_times": {"this_property": ["r²SCAN single point with electric field gradients (16 atoms, 135 k-points): 12 s on 16 vCPUs (Intel Xeon)."]}}